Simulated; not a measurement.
{"formula": "CsSb4Cl13", "space_group": "I-4", "property": "Mössbauer parameters", "of": {"nucleus": "121Sb"}, "method": {"name": "r²SCAN+rVV10", "program": "dft", "known_error": "In our tests its isomer shifts missed 16 measured ones by 0.5 mm/s on average, and its quadrupole couplings missed 83 measured ones of various elements, three of them Sb's, by 10% in the median."}, "notes": ["The parameters are for atoms at rest. Velocities are for the γ ray of 37.13 keV. The coupling is eQVzz, for the ground level's tabulated quadrupole moment Q of −543 mb (Stone, IAEA, INDC(NDS)-0833, 2021).", "The isomer shift is against InSb, from the density at the nucleus by a straight line that is fitted to the measured shifts of 16 sites. In our tests that line put InSb itself at +0.47 mm/s, and not at zero. How well it ranks similar crystals hasn't been tested.", "Spin–orbit coupling is left out, which can move the gradients at and beside Sb. In our tests it moved some heavy elements' by next to nothing, and Bi's in Bi₂Se₃ by over half.", "The remaining notes are on the crystal's structure and ground state.", "The gap of a halide in r²SCAN+rVV10 is typically 25 to 35% too narrow, by our tests."], "structure": {"cell": {"a": 11.37, "c": 8.215}, "sites": [["Cs", "2a", 0, 0, 0], ["Sb", "8g", 0.0127, 0.3039, 0.4873], ["Cl", "2c", 0, 0.5, 0.25], ["Cl", "8g", 0.0618, 0.6591, 0.9089], ["Cl", "8g", 0.0913, 0.1454, 0.6577], ["Cl", "8g", 0.1315, 0.2326, 0.2703]], "relaxed_in": "r²SCAN+rVV10", "starting_structure": "a guess, made by putting other elements into another crystal's structure, and relaxing or resizing it with learned potentials"}, "values": {"sites": {"Sb": {"isomer_shift_mm_per_s": -6.46, "quadrupole_coupling_mm_per_s": 10.71, "Vzz_1e21_V_per_m2": -24.4, "asymmetry": 0.21, "Vzz_axis": "at 45° to its shortest bond (to Cl)"}}}, "ground_state": {"method": "r²SCAN+rVV10", "program": "dft", "energy_above_hull_meV_per_atom": 0, "magnetic_order": "none"}, "notes_on_the_results": {"notes": ["By Löwdin's projections, Sb's valence shell holds 1.86 s and 2.04 p electrons, of which the p orbital along the axis of Vzz holds 0.82 electrons, and the two across it 0.61 each on average. These counts move charge from anions to cations, so they compare only between sites with like neighbours, and to about 0.03 electron. In our tests such counts followed large changes of a gradient, but not always those of about 10%. In a few test crystals an s electron was worth about −19 mm/s of shift, and a p electron +1."]}, "run_times": {"this_property": ["r²SCAN+rVV10 single point with electric field gradients (18 atoms, 96 k-points): 29 s on 16 vCPUs (Intel Xeon).", "r²SCAN+rVV10 single point (18 atoms, 96 k-points): 24 s on 16 vCPUs (Intel Xeon).", "Together these used 14 vCPU-minutes."]}}